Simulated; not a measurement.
{"material": "Ir(111) on ZrO₂(210) (polar orthorhombic hafnia structure)", "family": "metal films on oxides and halides", "design": {"metal": "Ir(111)", "substrate": "o-ZrO2(210)"}, "interface": "Ir(111) on ZrO₂(210) (polar orthorhombic hafnia structure)", "metal_structure": "fcc", "model": "A clean film on a clean face, at 0 K. It is strained to a common cell with at least six of its atoms to a layer, and never to a smaller one or a multiple of that, even where the two lattices match, so it usually meets the face at many different sites. The work of adhesion is the work to part them, or twice the metal's surface energy if that is less. The contact angle follows from it by the Young–Dupré equation.", "method": "r²SCAN+rVV10 with PAW at 450 eV, in the DFT code. The learned potential PET-MAD searched for the face's reconstruction and the film's placing, and DFT relaxed the lowest that it found, with the ceramic's lower half held and the film's outer layers rigid. There is no dipole correction. Each material's crystal and surface energy, and an insulator's band edges, were calculated once beforehand, and aren't among this design's timed runs.", "check_against_measurements": {"summary": "The work of adhesion was compared with published wetting, mostly read at second hand (Harding 1970, Ogino 1973, Li 1992, Gladkikh 2015, and others). Nearly all is of liquid drops, whose works were divided by 0.78, the median ratio of the liquids' measured tensions to the calculated surface energies. On 46 pairs, changes were 0.73 J/m² off, against 0.84 for predicting none, but changes of substrate alone were no better than predicting none, and Fe, Co and Ni on silica came out about 1 J/m² too low. So the least change is supported only for a change of metal. A single contact angle, fitted to all pairs, does better, at 0.60. Pairs that reacted in the laboratory were left out, though some are allowed here, such as Ti on MgO. The angle was not scored, and the height and the barrier are unchecked. Three pairs that were found later, on Y₂O₃ and BaTiO₃, were missed by 0.4 to 0.6 J/m², and leave those figures nearly as they are. Only 16 of the listed crystals were compared, so the rest are unchecked, as are films of Sb, Bi and compounds.", "properties": {"work of adhesion": {"bar": "missed, with an error in a change of 0.73 J/m² where at most 0.45 was allowed, and 73% of signs right where 80% were needed", "least_change_taken_as_resolved": "0.8 J/m²"}}, "failed": {"a work of adhesion's change between two substrates": "an error in a change of 0.68 J/m², against a bar of 0.45 and 0.60 for predicting no change"}}, "known_limit": "The work to part is the strained film's, while the metal's surface energy is the unstrained one. The contact angle, the cap on the work of adhesion and any interface energy therefore mix the two, and may be biased where the strain changes the film's area by over 5%, as it does in this cell. The size of that bias wasn't calculated.", "work_of_adhesion_J_per_m2": 1.25, "work_to_part_J_per_m2": 1.25, "work_to_part_before_sides_relax_J_per_m2": 1.86, "work_to_part_by_PET_MAD_J_per_m2": 0.96, "contact_angle_degrees": 125, "metal_surface_energy_J_per_m2": 2.91, "ceramic_surface_energy_mean_of_both_faces_J_per_m2": 1.75, "first_layer_above_highest_ceramic_atom_angstrom": 2.14, "first_layer_to_nearest_ceramic_atom": {"Ir–O": {"least_angstrom": 2.0, "mean_angstrom": 3.0}, "Ir–Zr": {"least_angstrom": 2.76, "mean_angstrom": 3.39}}, "in_the_top_angstrom_of_a_cell_of_the_bare_face": "4 O and 2 Zr", "area_angstrom2": 116.1, "film_principal_strains": [-0.0279, -0.0624], "angle_as_laid_between_film_shortest_in_plane_bond_and_face_shortest_repeat_degrees": 0.0, "k_mesh": [5, 1, 1], "electron_barrier_with_HSE06_edges_eV": 2.85, "ceramic_HSE06_gap_on_its_mesh_eV": 5.52, "barrier_range_over_the_middle_atoms_eV": 0.57, "barrier_definition": "The bulk's HSE06 conduction edge, lined up on the electrostatic potential at the slab's middle atoms, less the slab's r²SCAN+rVV10 Fermi level. The range is the span of those atoms' line-ups. That span is between single sites of a thin, relaxed slab, and isn't the mean's error. In 173 test designs the innermost atoms alone moved the mean by at most about 0.25 eV.", "bulk_HSE06_and_r2SCAN_edges_seconds_on_16_CPUs": 137, "crystals": ["ZrO₂ is indexed in Pca21, with a = 5.271 Å, b = 5.061 Å, c = 5.084 Å, as DFT relaxed it. It started from the Materials Project's entry mp-556605, which PET-MAD relaxed first."], "structure_relaxed_by_PET_MAD": {"cell_angstrom": [[0.0, 5.084, 0.0], [-22.826, 0.0, 0.0], [0.0, 0.0, 28.92]], "elements": ["O", "O", "Zr", "Zr", "Zr", "Zr", "O", "O", "O", "O", "O", "O", "O", "O", "O", "O", "O", "O", "Zr", "Zr", "Zr", "Zr", "O", "O", "O", "O", "Zr", "Zr", "Zr", "Zr", "O", "O", "O", "O", "O", "O", "O", "O", "O", "O", "O", "O", "Zr", "Zr", "Zr", "Zr", "O", "O", "O", "O", "Zr", "Zr", "Zr", "Zr", "O", "O", "O", "O", "O", "O", "O", "O", "O", "O", "O", "O", "Zr", "Zr", "Zr", "Zr", "O", "O", "O", "O", "Zr", "Zr", "Zr", "Zr", "O", "O", "O", "O", "O", "O", "O", "O", "O", "O", "O", "O", "Zr", "Zr", "Zr", "Zr", "O", "O", "Ir", "Ir", "Ir", "Ir", "Ir", "Ir", "Ir", "Ir", "Ir", "Ir", "Ir", "Ir", "Ir", "Ir", "Ir", "Ir", "Ir", "Ir", "Ir", "Ir", "Ir", "Ir", "Ir", "Ir", "Ir", "Ir", "Ir", "Ir", "Ir", "Ir", "Ir", "Ir", "Ir", "Ir", "Ir", "Ir", "Ir", "Ir", "Ir", "Ir", "Ir", "Ir", "Ir", "Ir", "Ir", "Ir", "Ir", "Ir", "Ir", "Ir", "Ir", "Ir", "Ir", "Ir", "Ir", "Ir", "Ir", "Ir", "Ir", "Ir", "Ir", "Ir", "Ir", "Ir", "Ir", "Ir", "Ir", "Ir", "Ir", "Ir", "Ir", "Ir", "Ir", "Ir", "Ir", "Ir", "Ir", "Ir", "Ir", "Ir"], "positions_angstrom": [[-1.14, 0.905, 5.537], [-12.553, 0.905, 5.537], [-11.19, 2.089, 6.309], [-22.603, 2.089, 6.309], [-5.427, 0.148, 6.143], [-16.84, 0.148, 6.143], [-6.975, 1.186, 5.5], [-18.388, 1.186, 5.5], [-3.834, 1.357, 6.306], [-15.247, 1.357, 6.306], [-3.708, 3.948, 6.546], [-15.121, 3.948, 6.546], [-9.582, 0.937, 6.485], [-20.995, 0.937, 6.485], [-9.53, 3.463, 6.622], [-20.943, 3.463, 6.622], [-6.193, 3.498, 6.89], [-17.606, 3.498, 6.89], [-7.883, 2.297, 6.917], [-19.296, 2.297, 6.917], [-2.206, 0.11, 7.046], [-13.618, 0.11, 7.046], [-0.918, 3.475, 7.254], [-12.331, 3.475, 7.254], [-5.745, 0.954, 7.963], [-17.158, 0.954, 7.963], [-4.341, 2.63, 7.973], [-15.754, 2.63, 7.973], [-9.827, 4.919, 8.22], [-21.24, 4.919, 8.22], [-0.275, 0.998, 8.043], [-11.688, 0.998, 8.043], [-8.247, 1.211, 8.626], [-19.659, 1.211, 8.626], [-8.144, 3.771, 8.846], [-19.556, 3.771, 8.846], [-2.832, 1.285, 8.72], [-14.245, 1.285, 8.72], [-2.765, 3.809, 9.026], [-14.178, 3.809, 9.026], [-10.61, 3.28, 9.332], [-22.022, 3.28, 9.332], [-1.084, 2.549, 9.271], [-12.496, 2.549, 9.271], [-6.64, 0.007, 9.559], [-18.053, 0.007, 9.559], [-5.507, 3.253, 9.575], [-16.92, 3.253, 9.575], [-10.059, 0.714, 10.322], [-21.493, 0.749, 10.323], [-8.901, 2.491, 10.366], [-20.337, 2.51, 10.374], [-3.019, -0.008, 10.628], [-14.414, 0.044, 10.624], [-4.909, 0.712, 10.623], [-16.314, 0.757, 10.586], [-1.367, 1.282, 10.914], [-12.762, 1.287, 10.899], [-1.192, 3.829, 11.115], [-12.664, 3.831, 11.167], [-7.362, 1.226, 11.106], [-18.795, 1.232, 11.076], [-7.279, 3.77, 11.309], [-18.689, 3.77, 11.269], [-3.668, 3.3, 11.64], [-15.189, 3.546, 11.876], [-5.586, 2.493, 11.65], [-17.044, 2.472, 11.65], [-11.106, -0.019, 11.942], [-22.55, 0.025, 11.948], [-9.835, 3.325, 11.981], [-21.18, 3.462, 12.026], [-3.084, 0.722, 12.73], [-14.577, 0.93, 12.684], [-1.904, 2.592, 12.703], [-13.295, 2.626, 12.783], [-7.494, 4.941, 12.962], [-19.0, 4.943, 12.91], [-9.341, 0.769, 13.084], [-20.757, 0.935, 13.063], [-5.924, 1.119, 13.316], [-17.391, 1.052, 13.246], [-5.754, 3.715, 13.338], [-17.332, 3.611, 13.369], [-0.403, 1.345, 13.338], [-11.818, 1.318, 13.308], [-0.384, 3.819, 13.579], [-11.713, 3.79, 13.626], [-8.281, 3.387, 14.226], [-19.858, 3.692, 14.339], [-10.168, 2.502, 13.907], [-21.628, 2.584, 13.926], [-4.353, 4.955, 13.988], [-15.8, 4.812, 13.742], [-3.174, 3.201, 14.227], [-14.403, 3.41, 14.365], [-23.923, 4.048, 16.747], [-23.895, 6.594, 16.736], [-26.19, 5.339, 16.695], [-28.457, 4.055, 16.742], [-26.132, 7.858, 16.15], [-28.456, 6.64, 16.691], [-30.692, 5.371, 16.697], [-32.969, 4.062, 16.783], [-30.725, 7.902, 16.115], [-33.016, 6.603, 16.68], [-35.27, 5.315, 16.748], [-37.538, 4.041, 16.257], [-35.298, 7.859, 16.764], [-37.584, 6.569, 16.733], [-39.868, 5.298, 16.691], [-42.164, 4.048, 16.23], [-39.865, 7.86, 16.731], [-42.12, 6.574, 16.735], [-21.636, 5.303, 16.733], [-21.594, 7.857, 16.765], [-22.391, 4.047, 18.992], [-22.396, 6.59, 18.982], [-24.684, 5.323, 18.986], [-26.96, 4.059, 18.968], [-24.699, 7.866, 18.949], [-26.958, 6.616, 18.934], [-29.244, 5.332, 18.959], [-31.519, 4.058, 18.986], [-29.255, 7.871, 18.947], [-31.514, 6.61, 18.951], [-33.803, 5.326, 18.997], [-36.103, 4.049, 18.958], [-33.792, 7.865, 18.971], [-36.093, 6.59, 18.98], [-38.368, 5.293, 18.909], [-40.673, 4.044, 18.914], [-38.376, 7.854, 18.98], [-40.656, 6.583, 18.979], [-42.933, 5.305, 18.954], [-42.932, 7.858, 18.991], [-20.89, 4.052, 21.206], [-20.89, 6.594, 21.206], [-23.172, 5.323, 21.206], [-25.455, 4.052, 21.206], [-23.172, 7.865, 21.206], [-25.455, 6.594, 21.206], [-27.737, 5.323, 21.206], [-30.02, 4.052, 21.206], [-27.737, 7.865, 21.206], [-30.02, 6.594, 21.206], [-32.303, 5.323, 21.206], [-34.585, 4.052, 21.206], [-32.303, 7.865, 21.206], [-34.585, 6.594, 21.206], [-36.868, 5.323, 21.206], [-39.15, 4.052, 21.206], [-36.868, 7.865, 21.206], [-39.15, 6.594, 21.206], [-41.433, 5.323, 21.206], [-41.433, 7.865, 21.206], [-23.933, 4.052, 23.42], [-23.933, 6.594, 23.42], [-26.216, 5.323, 23.42], [-28.498, 4.052, 23.42], [-26.216, 7.865, 23.42], [-28.498, 6.594, 23.42], [-30.781, 5.323, 23.42], [-33.063, 4.052, 23.42], [-30.781, 7.865, 23.42], [-33.063, 6.594, 23.42], [-35.346, 5.323, 23.42], [-37.628, 4.052, 23.42], [-35.346, 7.865, 23.42], [-37.628, 6.594, 23.42], [-39.911, 5.323, 23.42], [-42.194, 4.052, 23.42], [-39.911, 7.865, 23.42], [-42.194, 6.594, 23.42], [-21.65, 5.323, 23.42], [-21.65, 7.865, 23.42]]}, "structure_relaxed_by_DFT": {"cell_angstrom": [[0.0, 5.084, 0.0], [-22.826, 0.0, 0.0], [0.0, 0.0, 28.92]], "elements": ["O", "O", "Zr", "Zr", "Zr", "Zr", "O", "O", "O", "O", "O", "O", "O", "O", "O", "O", "O", "O", "Zr", "Zr", "Zr", "Zr", "O", "O", "O", "O", "Zr", "Zr", "Zr", "Zr", "O", "O", "O", "O", "O", "O", "O", "O", "O", "O", "O", "O", "Zr", "Zr", "Zr", "Zr", "O", "O", "O", "O", "Zr", "Zr", "Zr", "Zr", "O", "O", "O", "O", "O", "O", "O", "O", "O", "O", "O", "O", "Zr", "Zr", "Zr", "Zr", "O", "O", "O", "O", "Zr", "Zr", "Zr", "Zr", "O", "O", "O", "O", "O", "O", "O", "O", "O", "O", "O", "O", "Zr", "Zr", "Zr", "Zr", "O", "O", "Ir", "Ir", "Ir", "Ir", "Ir", "Ir", "Ir", "Ir", "Ir", "Ir", "Ir", "Ir", "Ir", "Ir", "Ir", "Ir", "Ir", "Ir", "Ir", "Ir", "Ir", "Ir", "Ir", "Ir", "Ir", "Ir", "Ir", "Ir", "Ir", "Ir", "Ir", "Ir", "Ir", "Ir", "Ir", "Ir", "Ir", "Ir", "Ir", "Ir", "Ir", "Ir", "Ir", "Ir", "Ir", "Ir", "Ir", "Ir", "Ir", "Ir", "Ir", "Ir", "Ir", "Ir", "Ir", "Ir", "Ir", "Ir", "Ir", "Ir", "Ir", "Ir", "Ir", "Ir", "Ir", "Ir", "Ir", "Ir", "Ir", "Ir", "Ir", "Ir", "Ir", "Ir", "Ir", "Ir", "Ir", "Ir", "Ir", "Ir"], "positions_angstrom": [[-1.14, 0.905, 5.537], [-12.553, 0.905, 5.537], [-11.19, 2.089, 6.309], [-22.603, 2.089, 6.309], [-5.427, 0.148, 6.143], [-16.84, 0.148, 6.143], [-6.975, 1.186, 5.5], [-18.388, 1.186, 5.5], [-3.834, 1.357, 6.306], [-15.247, 1.357, 6.306], [-3.708, 3.948, 6.546], [-15.121, 3.948, 6.546], [-9.582, 0.937, 6.485], [-20.995, 0.937, 6.485], [-9.53, 3.463, 6.622], [-20.943, 3.463, 6.622], [-6.193, 3.498, 6.89], [-17.606, 3.498, 6.89], [-7.883, 2.297, 6.917], [-19.296, 2.297, 6.917], [-2.206, 0.11, 7.046], [-13.618, 0.11, 7.046], [-0.918, 3.475, 7.254], [-12.331, 3.475, 7.254], [-5.745, 0.954, 7.963], [-17.158, 0.954, 7.963], [-4.341, 2.63, 7.973], [-15.754, 2.63, 7.973], [-9.827, 4.919, 8.22], [-21.24, 4.919, 8.22], [-0.275, 0.998, 8.043], [-11.688, 0.998, 8.043], [-8.247, 1.211, 8.626], [-19.659, 1.211, 8.626], [-8.144, 3.771, 8.846], [-19.556, 3.771, 8.846], [-2.832, 1.285, 8.72], [-14.245, 1.285, 8.72], [-2.765, 3.809, 9.026], [-14.178, 3.809, 9.026], [-10.61, 3.28, 9.332], [-22.022, 3.28, 9.332], [-1.084, 2.549, 9.271], [-12.496, 2.549, 9.271], [-6.64, 0.007, 9.559], [-18.053, 0.007, 9.559], [-5.507, 3.253, 9.575], [-16.92, 3.253, 9.575], [-10.07, 0.714, 10.304], [-21.504, 0.751, 10.304], [-8.903, 2.483, 10.353], [-20.332, 2.502, 10.36], [-3.009, 0.001, 10.623], [-14.413, 0.056, 10.612], [-4.902, 0.724, 10.602], [-16.314, 0.765, 10.567], [-1.364, 1.288, 10.907], [-12.765, 1.292, 10.893], [-1.208, 3.828, 11.105], [-12.669, 3.836, 11.152], [-7.371, 1.216, 11.104], [-18.788, 1.242, 11.063], [-7.281, 3.765, 11.297], [-18.684, 3.779, 11.266], [-3.704, 3.366, 11.725], [-15.185, 3.578, 11.872], [-5.602, 2.474, 11.644], [-17.031, 2.485, 11.64], [-11.111, -0.027, 11.925], [-22.56, 0.021, 11.929], [-9.822, 3.324, 11.966], [-21.177, 3.474, 11.996], [-3.049, 0.724, 12.706], [-14.612, 0.983, 12.66], [-1.904, 2.581, 12.712], [-13.314, 2.641, 12.772], [-7.497, 4.913, 12.961], [-18.987, 4.957, 12.9], [-9.35, 0.742, 13.059], [-20.747, 0.935, 13.018], [-5.888, 1.054, 13.26], [-17.385, 1.076, 13.211], [-5.81, 3.643, 13.359], [-17.314, 3.629, 13.368], [-0.388, 1.345, 13.322], [-11.838, 1.308, 13.281], [-0.392, 3.822, 13.569], [-11.722, 3.783, 13.599], [-8.287, 3.336, 14.208], [-19.824, 3.697, 14.308], [-10.19, 2.472, 13.862], [-21.613, 2.586, 13.864], [-4.322, 4.845, 13.89], [-15.809, 4.85, 13.73], [-3.167, 3.101, 14.272], [-14.392, 3.486, 14.362], [-23.899, 4.064, 16.591], [-23.888, 6.597, 16.579], [-26.177, 5.361, 16.549], [-28.478, 4.073, 16.567], [-26.156, 7.892, 16.241], [-28.469, 6.633, 16.552], [-30.709, 5.37, 16.576], [-33.008, 4.069, 16.612], [-30.743, 7.917, 16.107], [-33.02, 6.603, 16.563], [-35.276, 5.326, 16.584], [-37.546, 4.014, 16.306], [-35.292, 7.861, 16.61], [-37.582, 6.563, 16.575], [-39.874, 5.308, 16.534], [-42.177, 4.027, 16.221], [-39.885, 7.855, 16.572], [-42.131, 6.565, 16.591], [-21.628, 5.317, 16.584], [-21.609, 7.865, 16.616], [-22.377, 4.054, 18.816], [-22.387, 6.595, 18.816], [-24.672, 5.329, 18.82], [-26.949, 4.068, 18.768], [-24.68, 7.874, 18.794], [-26.95, 6.619, 18.767], [-29.232, 5.339, 18.796], [-31.508, 4.068, 18.816], [-29.24, 7.881, 18.779], [-31.504, 6.615, 18.798], [-33.795, 5.334, 18.822], [-36.082, 4.054, 18.801], [-33.779, 7.876, 18.811], [-36.082, 6.596, 18.822], [-38.36, 5.306, 18.753], [-40.655, 4.046, 18.764], [-38.362, 7.858, 18.778], [-40.647, 6.59, 18.798], [-42.921, 5.315, 18.799], [-42.922, 7.859, 18.817], [-20.881, 4.058, 21.054], [-20.881, 6.6, 21.054], [-23.163, 5.329, 21.054], [-25.446, 4.058, 21.054], [-23.163, 7.871, 21.054], [-25.446, 6.6, 21.054], [-27.728, 5.329, 21.054], [-30.011, 4.058, 21.054], [-27.728, 7.871, 21.054], [-30.011, 6.6, 21.054], [-32.294, 5.329, 21.054], [-34.576, 4.058, 21.054], [-32.294, 7.871, 21.054], [-34.576, 6.6, 21.054], [-36.859, 5.329, 21.054], [-39.141, 4.058, 21.054], [-36.859, 7.871, 21.054], [-39.141, 6.6, 21.054], [-41.424, 5.329, 21.054], [-41.424, 7.871, 21.054], [-23.924, 4.058, 23.268], [-23.924, 6.6, 23.268], [-26.207, 5.329, 23.268], [-28.489, 4.058, 23.268], [-26.207, 7.871, 23.268], [-28.489, 6.6, 23.268], [-30.772, 5.329, 23.268], [-33.054, 4.058, 23.268], [-30.772, 7.871, 23.268], [-33.054, 6.6, 23.268], [-35.337, 5.329, 23.268], [-37.62, 4.058, 23.268], [-35.337, 7.871, 23.268], [-37.62, 6.6, 23.268], [-39.902, 5.329, 23.268], [-42.185, 4.058, 23.268], [-39.902, 7.871, 23.268], [-42.185, 6.6, 23.268], [-21.642, 5.329, 23.268], [-21.642, 7.871, 23.268]]}, "run_times": ["search of a film's placings with PET-MAD (176 atoms): 184 s on 16 vCPUs (AMD EPYC).", "r²SCAN+rVV10 relaxation of a slab, 5 runs (80 to 176 atoms): 52 to 716 s each on 16 vCPUs (AMD EPYC, Intel Xeon).", "r²SCAN+rVV10 levels of a slab (176 atoms): 93 s on 16 vCPUs (AMD EPYC)."]}